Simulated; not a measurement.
{"formula": "Y2Te3", "space_group": "C2/m", "property": "spin–orbit splittings at the band edges", "method": {"name": "r²SCAN with spin–orbit coupling", "program": "dft", "known_error": "In our tests on 11 semiconductors with no atom heavier than tellurium, r²SCAN's split-off energies were typically 5% under the measured ones (in Carrier and Wei, arXiv:cond-mat/0403409), while its gaps are usually too narrow, and its spin splittings have had only one test against measurement (Sakano et al., arXiv:1205.3005)."}, "notes": ["The bands, and so the gap, were made self-consistent with spin–orbit coupling, with no atom moved.", "The crystal has an inversion, which with time reversal keeps every level twofold, so no band's spins are split.", "Coordinates of k are in the reciprocal axes of the conventional cell.", "The remaining notes are on the crystal's structure and ground state.", "Without spin–orbit coupling, a narrow gap in r²SCAN+rVV10 of a compound of Sb, Te, Hg or Tl can be too wide as well as too narrow.", "With spin–orbit coupling a gap in r²SCAN+rVV10 is usually too narrow, so it needn't be nearer the real one than the gap without."], "structure": {"cell": {"a": 7.514, "b": 13.009, "c": 7.502, "beta": 109.52}, "sites": [["Y", "2a", 0, 0, 0], ["Y", "2d", 0, 0.5, 0.5], ["Y", "4g", 0, 0.334, 0], ["Te", "4i", 0.2488, 0, 0.7458], ["Te", "8j", 0.2493, 0.3335, 0.7486]], "relaxed_in": "r²SCAN+rVV10", "starting_structure": "a calculated one from the Alexandria database"}, "values": {"r²SCAN_gap_without_the_coupling_eV": 0.86, "r²SCAN_gap_with_the_coupling_eV": 0.57, "valence_top_at": "Γ", "conduction_bottom_at": "zone-boundary point k = (0, 1, 0)", "valence_split_off_energy_eV": 0.93, "valence_spin_splitting_meV": 0, "valence_spin_splitting_coefficient_α_eV_Å": 0, "conduction_spin_splitting_meV": 0, "conduction_spin_splitting_coefficient_α_eV_Å": 0}, "ground_state": {"method": "r²SCAN+rVV10", "program": "dft", "energy_above_hull_meV_per_atom": 0, "magnetic_order": "none"}, "notes_on_the_results": {"notes": ["Without the coupling, the valence edge at Γ has three levels within 21 meV. With it, the second pair of levels there lies 12 meV lower than the first, and the third 936 meV lower. That fits one threefold level which the crystal field has split, with a split-off energy of 930 meV, though the levels' orbitals weren't examined.", "Without the coupling, the conduction edge isn't a threefold level that lies clear of the other bands, so it gets no split-off energy."]}, "run_times": {"this_property": ["r²SCAN single point, 2 runs (10 atoms): 10 s (3×3×3 k-mesh) and 24 s (5×5×5 k-mesh) on 4 vCPUs (AMD EPYC).", "r²SCAN single point with band energies, 2 runs (10 atoms, 4×4×4 k-mesh): 12 s (bands at 55 k-points) and 15 s (bands at 137 k-points) on 16 vCPUs (AMD EPYC).", "r²SCAN+SOC single point with band energies (10 atoms, 40 k-points, with a search for the band edges over many further k-points): 23 s on 16 vCPUs (AMD EPYC).", "Together these used 16 vCPU-minutes."]}}